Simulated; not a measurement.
{"formula": "TlUBr6", "space_group": "Cc", "property": "refractive index and optical absorption", "method": {"name": "r²SCAN+rVV10 by independent particles, moved to HSE06's gap, without excitons, local fields, phonons or spin–orbit coupling", "program": "dft", "known_error": "We have no test on magnets, and in our tests on 54 other crystals with direct gaps over 1.2 eV, it missed the refractive index measured below the gap by 3% on average."}, "notes": ["In a magnet one shift for all transitions is crude, and those within an ion's own shell, which colour many such crystals, are missing. With Tl and uranium, spin–orbit coupling could lower the edge by anything from almost nothing to about 1.2 eV, and no value from this spectrum is corrected for that. If p, d or f levels of Tl and uranium form a band edge, spin–orbit coupling mixes them, which can brighten a weak or forbidden transition, though not one that parity forbids. r²SCAN+rVV10 misplaces the f levels of uranium, so the transitions from or to them are unreliable.", "Spin–orbit coupling, which is left out, splits a partly filled f shell, and may change the gap and this spectrum markedly.", "The onsets share the error of HSE06's gap. We have no test on such magnets, and in our tests on four magnetic dioxides of actinides HSE06 missed the measured gap by 0.3 eV on average.", "Coordinates of k are in the reciprocal axes of the conventional cell.", "The remaining notes are on the crystal's structure and ground state.", "A partly filled 5f shell has several states in r²SCAN, and a calculation can end in one that is up to 0.1 eV per atom above the lowest, with another gap and another ranking of the magnetic orders.", "The ground state's moments on uranium are the spins alone, without the orbital moments that spin–orbit coupling brings. The real moments on uranium, and their order, may be quite different, or they may vanish.", "r²SCAN puts the filled 5f levels of uranium too high and the empty ones too low, so the real gap may be much wider than r²SCAN's, as it was by 1.5 to 2 eV in our tests of three dioxides.", "With spin–orbit coupling a gap in r²SCAN+rVV10 is usually too narrow, so it needn't be nearer the real one than the gap without.", "r²SCAN+rVV10 can choose the wrong magnetic order, or give one to a crystal that really has none."], "caution": "The crystal's structure or ground state is in some doubt; see the notes after the results.", "structure": {"cell": {"a": 7.482, "b": 12.94, "c": 12.617, "beta": 102.5}, "sites": [["Tl", "4a", 0, 0.0947, 0], ["U", "4a", 0.0284, 0.4269, 0.0876], ["Br", "4a", 0.0525, 0.4029, 0.4694], ["Br", "4a", 0.1984, 0.3174, 0.9566], ["Br", "4a", 0.2048, 0.1211, 0.4572], ["Br", "4a", 0.3576, 0.4688, 0.2181], ["Br", "4a", 0.3538, 0.0453, 0.2061], ["Br", "4a", 0.4878, 0.242, 0.703]], "relaxed_in": "r²SCAN+rVV10", "starting_structure": "a guess, made by putting other elements into another crystal's structure, and relaxing or resizing it with learned potentials"}, "values": {"refractive_index_at_long_wavelengths": 1.97, "electronic_permittivity": 3.9, "refractive_index_at_589_nm": 2.06, "refractive_index_at_589_nm_by_polarisation": {"at 3° from c": 2.04, "nearly perpendicular to the bc plane": 2.07, "along b": 2.08}, "birefringence_at_long_wavelengths": 0.03, "birefringence_at_589_nm": 0.037, "abbe_number": 13, "onset_of_direct_absorption_at_1_per_μm_eV": 3.34, "onset_above_band_gap_eV": 0.58, "onset_of_direct_absorption_at_10_per_μm_eV": 3.51, "direct_absorption_at_589_nm_per_μm": 0, "efficiency_of_an_ideal_solar_cell_0.5_μm_thick_by_direct_absorption_percent": 2.0}, "ground_state": {"method": "r²SCAN+rVV10", "program": "dft", "energy_above_hull_meV_per_atom": 0, "magnetic_order": "antiferromagnetic", "kind_of_order_is_decided_in_this_method": false}, "notes_on_the_results": {"notes": ["Every transition is moved up by 1.30 eV, which makes the least direct gap 2.85 eV, as in HSE06. The band gap in HSE06 is 2.76 eV, and without phonons nothing is absorbed between the two.", "The transition across r²SCAN+rVV10's least direct gap, at the zone-boundary point k = (0.5, 0.5, −0.5), is forbidden or nearly so: its Kane energy 2|p|²/m is under 0.01 eV. The first transition at that point whose mean Kane energy is 1 eV or more lies 2.87 eV higher.", "Direct absorption that is under 1 per μm, but can still matter in a thick piece, begins at the least direct gap of 2.85 eV.", "The polarisations' onsets lie close together: their spread, from where one reaches 1 per μm to where all do, is 0.03 eV.", "Up to 10 eV, the mean ε₂, smoothed by 0.1 eV, has peaks of 3.2 at 3.8 eV, 3.0 at 5.8 eV and 5.8 at 7.1 eV.", "Sunlight (AM1.5G) offers 3.4 mA/cm² above the band gap of 2.76 eV, of which a film 500 nm thick on a mirror, with no reflection at its front, absorbs 0.9 by direct transitions. With only the radiative loss of a perfect absorber with that gap, a film's efficiency would be 2.0%.", "The remaining notes are on the crystal's structure and ground state.", "The crystal's relaxation moved far from the starting structure.", "The crystal's strongest bonds, judged by their lengths, formed layers before its relaxation, and now form a three-dimensional network.", "The magnetic order is undecided, since the lowest states are too close to rank with confidence."]}, "run_times": {"this_property": ["HSE06 single point with band energies, 2 runs (16 atoms, 12 k-points, spin-polarised): 15 min (bands at 4 k-points) and 36 min (bands at 6 k-points) on 16 vCPUs (Intel Xeon).", "PBEsol+U single point, 2 runs (16 atoms, 9 k-points, spin-polarised): 29 to 40 s each on 4 vCPUs (Intel Xeon).", "PBEsol+U search for the lowest filling of the orbitals (16 atoms, 9 k-points, spin-polarised, light settings): 82 s on 4 vCPUs (Intel Xeon).", "r²SCAN+rVV10 single point with independent-particle optics, 2 runs (16 atoms, 63 k-points, spin-polarised): 3.9 min (1 k-point for the optics, 58 empty bands) and 27 min (125 empty bands, k·p interpolation between the k-points) on 16 vCPUs (Intel Xeon).", "Together these used 22 vCPU-hours."]}}